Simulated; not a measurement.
{"series": "added N, on bare Ir(100)", "what_changes": "the coverage", "about": "These values are gathered from the members' own records, and the series may have further members that aren't given here. A pair of members is compared in the methods that have both. The methods disagree on it if two put it in opposite orders, each by more than any stated margin, and it's otherwise too close to tell if one is within that margin. Signs are counted likewise. A percentage is null where the mean size is within the margin. Agreement between methods doesn't show that they're right.", "quantities": [{"quantity": "the mean energy of 1/2 N₂(g) → N(surface), in eV", "methods_and_checks": ["r²SCAN+rVV10, on the lowest structures that a search on learned potentials and DFT's relaxations found. A mean or a change counts from the starting surface. RPBE and rev-vdW-DF2 are single points on the r²SCAN+rVV10 structures and lattice, and of those only rev-vdW-DF2 has dispersion. The cell keeps the untreated lattice, so a modified layer can be strained. Energies have no zero-point, thermal or spin–orbit terms, and none is a barrier. Against measurements, r²SCAN+rVV10 overbound atoms on metals by a mean 12% of their bonds (28% for halogens), where RPBE erred by 5%, and its shifts of levels were off by 38%. Both missed our marks."], "members": [{"member": "0.9 per nm², or 1/16 for each (1×1) cell of the unreconstructed face", "note": "The added atoms lie on the surface, and break none of its back bonds.", "r²SCAN+rVV10": -0.28, "RPBE": 0.2, "rev-vdW-DF2": -0.2}, {"member": "3.4 per nm², or 1/4 for each (1×1) cell of the unreconstructed face", "note": "Back bonds broken in the cell: 8. Added atoms that lie beneath a neighbour: 0. Atoms other than H, N, O, S and halogens that lie over 1.2 Å from the starting places that they best match: 4 Ir (up to 1.5 Å). New bonds among the surface's own atoms: 2 Ir–Ir.", "r²SCAN+rVV10": -0.38, "RPBE": 0.09, "rev-vdW-DF2": -0.28}, {"member": "6.8 per nm², or 1/2 for each (1×1) cell of the unreconstructed face", "note": "The added atoms lie on the surface, and break none of its back bonds.", "r²SCAN+rVV10": -0.27, "RPBE": 0.19, "rev-vdW-DF2": -0.19}, {"member": "10.2 per nm², or 3/4 for each (1×1) cell of the unreconstructed face", "note": "Back bonds broken in the cell: 21. Added atoms that lie beneath a neighbour: 0. Atoms other than H, N, O, S and halogens that lie over 1.2 Å from the starting places that they best match: 8 Ir (up to 1.6 Å). With so many moved, another matching of the atoms could give far fewer broken and new bonds. New bonds among the surface's own atoms: 8 Ir–Ir.", "r²SCAN+rVV10": 0.02, "RPBE": 0.53, "rev-vdW-DF2": 0.12}, {"member": "13.6 per nm², or 1 for each (1×1) cell of the unreconstructed face", "note": "Back bonds broken in the cell: 40. Added atoms that lie beneath a neighbour: 4. Atoms other than H, N, O, S and halogens that lie over 1.2 Å from the starting places that they best match: 12 Ir (up to 1.8 Å). With so many moved, another matching of the atoms could give far fewer broken and new bonds. New bonds among the surface's own atoms: 12 Ir–Ir.", "r²SCAN+rVV10": 0.28, "RPBE": 0.83, "rev-vdW-DF2": 0.37}], "agreement": {"margin": 0.03, "all methods": {"on_each_member's_sign": {"agree": 1, "disagree": 3, "too_close_to_tell": 1}, "on_each_pair's_order": {"agree": 9, "disagree": 0, "too_close_to_tell": 1}}, "RPBE against r²SCAN+rVV10": {"on_each_member's_sign": {"agree": 1, "disagree": 3, "too_close_to_tell": 1}, "on_each_pair's_order": {"agree": 9, "disagree": 0, "too_close_to_tell": 1}, "mean_difference": 0.494, "mean_absolute_difference_as_percent_of_the_mean_size": 200.8, "mean_absolute_difference_in_changes_between_members_as_percent_of_their_mean_size": 13.6}, "rev-vdW-DF2 against r²SCAN+rVV10": {"on_each_member's_sign": {"agree": 4, "disagree": 0, "too_close_to_tell": 1}, "on_each_pair's_order": {"agree": 9, "disagree": 0, "too_close_to_tell": 1}, "mean_difference": 0.09, "mean_absolute_difference_as_percent_of_the_mean_size": 36.6, "mean_absolute_difference_in_changes_between_members_as_percent_of_their_mean_size": 3.7}}}, {"quantity": "the change of the work function, in eV", "methods_and_checks": [{"for": ["0.9 per nm², or 1/16 for each (1×1) cell of the unreconstructed face", "6.8 per nm², or 1/2 for each (1×1) cell of the unreconstructed face"], "about": "r²SCAN+rVV10, on the lowest structures that a search on learned potentials and DFT's relaxations found. A mean or a change counts from the starting surface. RPBE and rev-vdW-DF2 are single points on the r²SCAN+rVV10 structures and lattice, and of those only rev-vdW-DF2 has dispersion. The cell keeps the untreated lattice, so a modified layer can be strained. Energies have no zero-point, thermal or spin–orbit terms, and none is a barrier. Against measurements, r²SCAN+rVV10 overbound atoms on metals by a mean 12% of their bonds (28% for halogens), where RPBE erred by 5%, and its shifts of levels were off by 38%. Both missed our marks."}, {"for": ["3.4 per nm², or 1/4 for each (1×1) cell of the unreconstructed face", "10.2 per nm², or 3/4 for each (1×1) cell of the unreconstructed face", "13.6 per nm², or 1 for each (1×1) cell of the unreconstructed face"], "about": "r²SCAN+rVV10, on the lowest structures that a search on learned potentials and DFT's relaxations found. A mean or a change counts from the starting surface. RPBE and rev-vdW-DF2 are single points on the r²SCAN+rVV10 structures and lattice, and of those only rev-vdW-DF2 has dispersion. The cell keeps the untreated lattice, so a modified layer can be strained. Energies have no zero-point, thermal or spin–orbit terms, and none is a barrier. Against measurements, r²SCAN+rVV10 overbound atoms on metals by a mean 12% of their bonds (28% for halogens), where RPBE erred by 5%, and its shifts of levels were off by 38%. Both missed our marks. A rebuilt layer's shift of levels depends on the structure that its search ended in, which all the methods share. In 76 such layers a second search moved it by a mean 22% (0.24 eV) in r²SCAN+rVV10, and by up to 2 eV, with a change of sign. It moved 78 plain overlayers' shifts by a mean 4%, and seven of those by 0.05 to 0.5 eV."}], "members": [{"member": "0.9 per nm², or 1/16 for each (1×1) cell of the unreconstructed face", "r²SCAN+rVV10": -0.01, "RPBE": 0.0, "rev-vdW-DF2": 0.0}, {"member": "3.4 per nm², or 1/4 for each (1×1) cell of the unreconstructed face", "r²SCAN+rVV10": -0.14, "RPBE": -0.11, "rev-vdW-DF2": -0.11}, {"member": "6.8 per nm², or 1/2 for each (1×1) cell of the unreconstructed face", "r²SCAN+rVV10": -0.05, "RPBE": -0.02, "rev-vdW-DF2": -0.02}, {"member": "10.2 per nm², or 3/4 for each (1×1) cell of the unreconstructed face", "r²SCAN+rVV10": 0.04, "RPBE": 0.06, "rev-vdW-DF2": 0.06}, {"member": "13.6 per nm², or 1 for each (1×1) cell of the unreconstructed face", "r²SCAN+rVV10": -0.13, "RPBE": -0.11, "rev-vdW-DF2": -0.1}], "agreement": {"margin": 0.03, "all methods": {"on_each_member's_sign": {"agree": 3, "disagree": 0, "too_close_to_tell": 2}, "on_each_pair's_order": {"agree": 8, "disagree": 0, "too_close_to_tell": 2}}, "RPBE against r²SCAN+rVV10": {"on_each_member's_sign": {"agree": 3, "disagree": 0, "too_close_to_tell": 2}, "on_each_pair's_order": {"agree": 8, "disagree": 0, "too_close_to_tell": 2}, "mean_difference": 0.022, "mean_absolute_difference_as_percent_of_the_mean_size": 29.7, "mean_absolute_difference_in_changes_between_members_as_percent_of_their_mean_size": 10.4}, "rev-vdW-DF2 against r²SCAN+rVV10": {"on_each_member's_sign": {"agree": 3, "disagree": 0, "too_close_to_tell": 2}, "on_each_pair's_order": {"agree": 8, "disagree": 0, "too_close_to_tell": 2}, "mean_difference": 0.024, "mean_absolute_difference_as_percent_of_the_mean_size": 32.4, "mean_absolute_difference_in_changes_between_members_as_percent_of_their_mean_size": 10.4}}}, {"quantity": "the energy to take off Ir(g), in eV", "methods_and_checks": ["r²SCAN+rVV10. Each value is one local removal from the lowest structure that a search found, with ligands from within 5 Å. What stays behind was only relaxed, so a value is an upper bound, and can jump by several eV between members with the atom that was within reach and how well its hole heals. All the methods share those structures, so their agreement doesn't make such a jump a trend in etching. None has been checked against a measurement. RPBE and rev-vdW-DF2 are single points on the r²SCAN+rVV10 structures and lattice, and of those only rev-vdW-DF2 has dispersion. The cell keeps the untreated lattice, so a modified layer can be strained. Energies have no zero-point, thermal or spin–orbit terms, and none is a barrier."], "members": [{"member": "0.9 per nm², or 1/16 for each (1×1) cell of the unreconstructed face", "note": "Bonds cut: 8 Ir–Ir and 1 Ir–N.", "r²SCAN+rVV10": 7.95, "RPBE": 6.66, "rev-vdW-DF2": 8.04}, {"member": "3.4 per nm², or 1/4 for each (1×1) cell of the unreconstructed face", "note": "Bonds cut: 4 Ir–Ir and 1 Ir–N.", "r²SCAN+rVV10": 8.01, "RPBE": 6.77, "rev-vdW-DF2": 8.06}, {"member": "6.8 per nm², or 1/2 for each (1×1) cell of the unreconstructed face", "note": "Bonds cut: 7 Ir–Ir and 1 Ir–N.", "r²SCAN+rVV10": 8.19, "RPBE": 7.04, "rev-vdW-DF2": 8.29}, {"member": "10.2 per nm², or 3/4 for each (1×1) cell of the unreconstructed face", "note": "Bonds cut: 6 Ir–Ir and 2 Ir–N.", "r²SCAN+rVV10": 8.64, "RPBE": 7.25, "rev-vdW-DF2": 8.67}, {"member": "13.6 per nm², or 1 for each (1×1) cell of the unreconstructed face", "note": "Bonds cut: 2 Ir–N and 6 Ir–Ir.", "r²SCAN+rVV10": 8.95, "RPBE": 7.18, "rev-vdW-DF2": 8.94}], "agreement": {"margin": 0.03, "all methods": {"on_each_member's_sign": {"agree": 5, "disagree": 0}, "on_each_pair's_order": {"agree": 8, "disagree": 1, "too_close_to_tell": 1}}, "RPBE against r²SCAN+rVV10": {"on_each_member's_sign": {"agree": 5, "disagree": 0}, "on_each_pair's_order": {"agree": 9, "disagree": 1}, "mean_difference": -1.37, "mean_absolute_difference_as_percent_of_the_mean_size": 16.4, "mean_absolute_difference_in_changes_between_members_as_percent_of_their_mean_size": 52.9}, "rev-vdW-DF2 against r²SCAN+rVV10": {"on_each_member's_sign": {"agree": 5, "disagree": 0}, "on_each_pair's_order": {"agree": 9, "disagree": 0, "too_close_to_tell": 1}, "mean_difference": 0.052, "mean_absolute_difference_as_percent_of_the_mean_size": 0.7, "mean_absolute_difference_in_changes_between_members_as_percent_of_their_mean_size": 10.6}}}]}